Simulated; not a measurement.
{"series": "Planar faults in Ir (fcc)", "what_changes": "the fault", "about": "These values are gathered from the members' own records, and the series may have further members that aren't given here. A pair of members is compared in the methods that have both. The methods disagree on it if two put it in opposite orders, each by more than any stated margin, and it's otherwise too close to tell if one is within that margin. Signs are counted likewise. A percentage is null where the mean size is within the margin. Agreement between methods doesn't show that they're right.", "quantities": [{"quantity": "the specific resistance at 300 K, in fΩ m²", "methods_and_checks": ["Plane-wave DFT, of a sharp fault that r²SCAN relaxed. A resistance is from the Landauer transmission, and leaves out the perfect crystals' ballistic one. This method missed its lab check. Aluminium's coherent twin resisted 9 times as much as in its one measurement, in each of two programs. Stacking faults in Al and Au differed from uncertain measurements by a factor of 1.5 on average. These energies haven't been compared with measurements."], "members": [{"member": "extrinsic stacking fault on (1 1 1), with the vector 1/6[1 1 -2] on each of two planes", "r²SCAN": 0.107, "PBEsol": 0.106, "LAK": 0.111, "PBEsol+SOC": 0.177}, {"member": "intrinsic stacking fault on (1 1 1), with the vector 1/6[1 1 -2]", "r²SCAN": 0.134, "PBEsol": 0.134, "LAK": 0.137, "PBEsol+SOC": 0.203}], "agreement": {"margin": 0.006, "all methods": {"on_each_member's_sign": {"agree": 2, "disagree": 0}, "on_each_pair's_order": {"agree": 1, "disagree": 0}}, "PBEsol against r²SCAN": {"on_each_member's_sign": {"agree": 2, "disagree": 0}, "on_each_pair's_order": {"agree": 1, "disagree": 0}, "mean_difference": -0.0005, "mean_absolute_difference_as_percent_of_the_mean_size": 0.4, "mean_absolute_difference_in_changes_between_members_as_percent_of_their_mean_size": 3.7}, "LAK against r²SCAN": {"on_each_member's_sign": {"agree": 2, "disagree": 0}, "on_each_pair's_order": {"agree": 1, "disagree": 0}, "mean_difference": 0.0035, "mean_absolute_difference_as_percent_of_the_mean_size": 2.9, "mean_absolute_difference_in_changes_between_members_as_percent_of_their_mean_size": 3.7}, "PBEsol+SOC against r²SCAN": {"on_each_member's_sign": {"agree": 2, "disagree": 0}, "on_each_pair's_order": {"agree": 1, "disagree": 0}, "mean_difference": 0.0695, "mean_absolute_difference_as_percent_of_the_mean_size": 57.7, "mean_absolute_difference_in_changes_between_members_as_percent_of_their_mean_size": 3.7}}}, {"quantity": "the energy, in J/m²", "methods_and_checks": ["Plane-wave DFT, of a sharp fault that r²SCAN relaxed. A resistance is from the Landauer transmission, and leaves out the perfect crystals' ballistic one. This method missed its lab check. Aluminium's coherent twin resisted 9 times as much as in its one measurement, in each of two programs. Stacking faults in Al and Au differed from uncertain measurements by a factor of 1.5 on average. These energies haven't been compared with measurements."], "members": [{"member": "extrinsic stacking fault on (1 1 1), with the vector 1/6[1 1 -2] on each of two planes", "r²SCAN": 0.409, "PBEsol": 0.366, "RPBE": 0.337}, {"member": "intrinsic stacking fault on (1 1 1), with the vector 1/6[1 1 -2]", "r²SCAN": 0.439, "PBEsol": 0.391, "RPBE": 0.359}], "agreement": {"margin": 0.02, "all methods": {"on_each_member's_sign": {"agree": 2, "disagree": 0}, "on_each_pair's_order": {"agree": 1, "disagree": 0}}, "PBEsol against r²SCAN": {"on_each_member's_sign": {"agree": 2, "disagree": 0}, "on_each_pair's_order": {"agree": 1, "disagree": 0}, "mean_difference": -0.0455, "mean_absolute_difference_as_percent_of_the_mean_size": 10.7, "mean_absolute_difference_in_changes_between_members_as_percent_of_their_mean_size": 16.7}, "RPBE against r²SCAN": {"on_each_member's_sign": {"agree": 2, "disagree": 0}, "on_each_pair's_order": {"agree": 1, "disagree": 0}, "mean_difference": -0.076, "mean_absolute_difference_as_percent_of_the_mean_size": 17.9, "mean_absolute_difference_in_changes_between_members_as_percent_of_their_mean_size": 26.7}}}]}